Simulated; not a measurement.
{"formula": "UO2", "space_group": "Fm-3m", "property": "the elastic constants, and the bulk, shear and Young's moduli", "method": {"name": "small strains, starting from the crystal as relaxed in r²SCAN", "program": "VASP 6.6.1", "run_in": "r²SCAN", "as_run": ["VASP strained the relaxed crystal, in r²SCAN."], "in_general": "The cell is strained slightly along each independent direction, its atoms are relaxed, and the elastic constants are read from the stresses, in the ground state's own method and magnetic order. The moduli are Hill's means for a dense polycrystal at 0 K. They say how a perfect crystal gives at first, and nothing of when it yields or breaks. Our DFT code, VASP or ABINIT gives the forces and stresses, and our own scripts fit the constants to them. Outside our DFT code they also relax the atoms, and they correct VASP's stress for its cutoff."}, "notes": ["VASP strained the relaxed crystal, in r²SCAN.", "A shear can turn the partly filled f orbitals, and so soften the crystal far more here than it really does, or even make it seem unstable."], "caution": "Some of these results are doubtful; see the notes after them.", "values": {"bulk_modulus_in_GPa": null, "shear_modulus_in_GPa": null, "Young's_modulus_in_GPa": null}, "structure": {"cell": {"a": 5.454}, "sites": [["U", "4a", 0, 0, 0], ["O", "8c", 0.25, 0.25, 0.25]], "relaxed_in": "r²SCAN", "starting_structure": "a measured one from the Crystallography Open Database"}, "notes_on_the_results": {"notes": ["Stiffness: a strain of about 1% moves atoms by up to 0.03 Å, which gains up to 7 meV per atom, so the crystal is unstable or nearly so, and there are no reliable elastic constants.", "A linear fit to the stresses all the same gives, in GPa, C₁₁ = 380, C₁₂ = 110, C₄₄ = −98.4 (atoms relaxed under strains of about 1%, averaged over magnetic domains). By those the crystal would be mechanically unstable. These numbers may be far off, and don't count as results."]}, "run_times": {"this_calculation": ["The learned potential PET-OMat, finite-difference Hessian to precondition DFT's relaxation, 5 runs (12 atoms): 1 to 14 s each on 4 vCPUs (AMD EPYC), summing to 49 s.", "VASP, r²SCAN relaxation in a fixed cell for the elastic constants, 5 runs (12 atoms, 11×11×11 k-mesh, spin-polarised): from 7.6 min (1 step) to 6.9 h (5 steps) on 32 vCPUs, summing to 13 h.", "VASP, r²SCAN single point for the elastic constants (12 atoms, 11×11×11 k-mesh, spin-polarised): 12 min on 16 vCPUs (AMD EPYC).", "Together these used 420 vCPU-hours."]}}